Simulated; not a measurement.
{"formula": "Sc4SiC2Sb", "space_group": "P-6m2", "property": "electric field gradients and quadrupole couplings", "method": {"name": "r²SCAN", "program": "dft", "known_error": "In our tests on 74 crystals, 83 quadrupole couplings of various elements lay typically 10% from the measured ones, and within 25% four times in five, though small ones can be far off."}, "notes": ["The gradients are for atoms at rest. Vzz is the tensor's principal value of largest size. A coupling is the size of eQVzz/h, for the isotope's tabulated quadrupole moment Q (Stone, IAEA, INDC(NDS)-0833, 2021). A site's number counts its element's sites in the structure's order.", "Spin–orbit coupling is left out, which can move the gradients at and beside Sb. In our tests it moved some heavy elements' by next to nothing, and Bi's in Bi₂Se₃ by over half."], "caution": "Some of these results are doubtful; see the notes after them.", "values": {"sites": {"Sc1": {"Vzz_1e21_V_per_m2": 2.06, "asymmetry": 0.0, "isotope": "45Sc", "quadrupole_coupling_size_MHz": 10.9, "highest_NQR_line_MHz": 2.34}, "Sc2": {"Vzz_1e21_V_per_m2": -0.25, "asymmetry": 0.0, "isotope": "45Sc", "quadrupole_coupling_size_MHz": 1.35, "highest_NQR_line_MHz": 0.29}, "Si": {"Vzz_1e21_V_per_m2": -9.97, "asymmetry": 0.0}, "C": {"Vzz_1e21_V_per_m2": 0.45, "asymmetry": 0.0}, "Sb": {"Vzz_1e21_V_per_m2": -36.6, "asymmetry": 0.0, "Vzz_axis": "along c", "isotope": "121Sb", "quadrupole_coupling_size_MHz": 481, "highest_NQR_line_MHz": 144}}}, "structure": {"cell": {"a": 3.367, "c": 14.015}, "sites": [["Sc", "2g", 0, 0, 0.3261], ["Sc", "2h", "1/3", "2/3", 0.1523], ["Si", "1a", 0, 0, 0], ["C", "2i", "2/3", "1/3", 0.2442], ["Sb", "1d", "1/3", "2/3", 0.5]], "relaxed_in": "r²SCAN", "starting_structure": "a calculated one from the Open Quantum Materials Database"}, "ground_state": {"method": "r²SCAN", "program": "dft", "energy_above_hull_meV_per_atom": 61, "magnetic_order": "none"}, "notes_on_the_results": {"notes": ["By Löwdin's projections, Sb's p orbital along the axis of Vzz holds 1.48 electrons, and the two across it 1.09 each on average. These counts move charge from anions to cations, so they compare only between sites with like neighbours, and to about 0.03 electron. In our tests such counts followed large changes of a gradient, but not always those of about 10%.", "At Sc1, Sc2, Si and C, a coarser mesh of k-points may change the gradient by up to a quarter, or by 0.04 × 10²¹ V/m² where it is small."]}, "run_times": {"this_property": ["r²SCAN single point with electric field gradients (8 atoms, 3,456 k-points): 13 s on 16 vCPUs (AMD EPYC).", "r²SCAN single point with electric field gradients (8 atoms, 1,805 k-points): 20 s on 4 vCPUs (AMD EPYC).", "r²SCAN single point (8 atoms, 900 k-points): 23 s on 4 vCPUs (AMD EPYC).", "Together these used 6.3 vCPU-minutes."]}}